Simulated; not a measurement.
{"property": "adsorption energy beyond DFT", "adsorbate": "AlCl3", "adsorbate_name": "aluminium trichloride", "adsorbate_formula": "AlCl3", "surface": "bare Ru(0001)", "series": ["Adsorption of the methylaluminium chlorides on bare Ru(0001), changing the number of Cl", "Adsorption of compounds of Al on bare Ru(0001), changing the ligands", "Adsorption of the compounds MCl3 on bare Ru(0001), changing the central atom M", "Adsorption of AlCl3 on the close-packed faces of bare metals, changing the metal", "Adsorption of AlCl3 on the metals, nitrides and oxides that meet in selective deposition, changing the surface", "Adsorption of AlCl3 on Ru(0001), changing how the surface is ended"], "definition": "The energy of the slab with one adsorbate, less those of the relaxed clean slab and the free adsorbate, so that a negative one means binding. It has no zero-point, thermal or spin–orbit term.", "slab": "The slab was cut from the bulk crystal, with 4 atomic layers. The lowest 2 are held at the bulk's places. Its cell has 64 Ru, and one adsorbate on one side, which is 0.99 per nm².", "structures": "A value beyond DFT is from single points on r²SCAN+rVV10's lattice and structures, and not at its own minimum. The structure with the adsorbate is the lowest found in which it stays whole, from poses that learned potentials proposed. Its Al is bonded to 3 Ru of the surface; 2 of its Cl are each bonded to 1 Ru of the surface.", "methods": {"RPA": "Exact exchange and the RPA's correlation on PBEsol's orbitals, with PAW, cutoffs of 570 eV for the orbitals and 200 eV for the response, and the DFT code's own corrections for that cutoff and for the mesh. It takes the whole slab, without spin, in a cell 24 Å high, with a shifted 2×2 mesh, and the free adsorbate in a box. The slab has Fermi–Dirac smearing of 0.1 eV.", "the functionals": "Plane-wave PAW DFT, with a dipole correction and Gaussian smearing of 0.2 eV, extrapolated to none. r²SCAN+rVV10 relaxed the slabs at a cutoff of 570 eV with a shifted 2×2 mesh, and their energies are single points with a shifted 3×3 mesh. rev-vdW-DF2 and vdW-DF2 each relaxed the lowest structure and its references again, with no search of its own (so a looser form may be lower in it) and with the slab scaled to its own lattice, at 510 eV (570 for vdW-DF2). The free adsorbate is in a box, at Γ with 0.01 eV of smearing. The DFT code's cutoffs are the middle of a smooth edge, and its single points have its search for lower electronic states. The slab's runs have no spin."}, "known_errors": {"beyond DFT": "This sort of face and adsorbate is unchecked against measurements. Against 16 measured energies of NH₃ and small organic molecules on Cu, Ag, Au and Pt, RPA erred by 0.12 eV (18%) on average, and missed our marks for changes between like cases; r²SCAN+rVV10 erred by 0.22 eV (31%) in the same cases. In tests of convergence alone, a finer mesh or a higher response cutoff moved the RPA by 0.01 eV (1%) on average.", "the functionals": "Against 16 measured energies of NH₃ and small organic molecules on Cu, Ag, Au and Pt, r²SCAN+rVV10 failed our check. It missed them by 0.22 eV on average (31% of their mean), always binding too strongly, and changes between like cases by 0.22 eV (42%). The other methods' errors in the energies were 11% in rev-vdW-DF2, 34% in vdW-DF2 and 55% in RPBE (4 cases). None of those adsorbates had Al or Cl. Against the RPA on its own structures, on Cu, Ru, Mo and TiN, r²SCAN+rVV10 bound molecules more strongly by 0.42 eV on average (44%, in 38 cases), and atoms and radicals by 0.45 eV (12%, in 17). rev-vdW-DF2 did so by 21% and 13%. In 70 random cases, two searches that were at least as thorough as this one differed by over 0.05 eV in five (by up to 1.2 eV, or about 50%), and in a sixth only one of them found a minimum with the molecule whole. So a lower structure is missed in a few per cent or more. In 25 cases, 1.3 to 2 times the area moved the energy by 0.02 eV on average (1%), and 0.19 at most. On ten metallic faces two more held layers moved CO's and O's energies by 0.06 eV on average (2%), and by 0.13 at most."}, "notes": ["The energies count from a single molecule, but its vapour can be largely dimers or larger clusters, from which it would bind less strongly.", "In r²SCAN+rVV10 the search also met a lower product of a reaction, so the whole adsorbate is at best metastable."], "adsorption_energy_eV": {"RPA": -2.02, "r²SCAN+rVV10": -2.65, "rev-vdW-DF2": -2.34, "vdW-DF2": -1.53}, "agreement": "All the methods agree on the sign.", "structure": {"about": "In Å, from the slab's nearest atom, with z along the outward normal.", "cell_ang": [[10.788, 0.0, 0.0], [-5.394, 9.343, 0.0], [0.0, 0.0, 27.0]], "adsorbate": ["Al 1.84 0.55 2.21", "Cl -0.29 -0.21 2.44", "Cl 1.38 2.77 2.43", "Cl 2.92 -0.03 3.92"], "nearest_atoms_of_the_slab": ["Ru 0.00 0.00 0.00", "Ru 1.38 2.40 0.00", "Ru 2.76 0.00 -0.04", "Ru 2.75 4.71 -0.04", "Ru -1.32 -2.34 -0.04", "Ru 0.00 4.71 -0.04", "Ru -2.70 0.04 -0.04", "Ru 4.10 2.35 -0.04", "Ru 1.39 -2.33 -0.04", "Ru -1.36 2.38 -0.04"]}, "run_times": ["the RPA on PBEsol's orbitals, in the DFT code (68 atoms): 197 s on one H200.", "the RPA on PBEsol's orbitals, in the DFT code (64 atoms): 193 s on one H100.", "the RPA on PBEsol's orbitals, for the free adsorbate, in the DFT code (4 atoms): 21 s on one H100."]}